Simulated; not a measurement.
{"formula": "CaMgSi", "space_group": "Pnma", "property": "point defect", "of": {"defect": "Mg on Ca's site"}, "method": {"name": "HSE06 supercell at one k-point, with the atoms held where r²SCAN left them after a search in PBEsol, and corrected for its size", "program": "VASP 6.6.1, with our DFT code for the band gap and the permittivities, and pydefect 0.10.1 for the correction", "known_error": "This sort of defect wasn't checked systematically, but donors' levels deeper than 0.1 eV were 0.3 eV from measured ones on average, and anion vacancies' 0.5 eV."}, "notes": ["Charges from +2 to −2 were calculated, in a supercell of 48 atoms whose images lie 11.1 Å apart. There, at one mean-value k-point, away from Γ, VASP relaxed 13 defect structures with PBEsol, and then, with r²SCAN, the best at each charge that the defect held. A relaxation stops, often at its first step in the second functional, once it is predicted to gain under 4 meV more in the first or 8 meV in the second, and that gain is counted. One that runs out of steps may have up to 50 meV left. The size correction (after Kumagai and Oba) uses a static permittivity of 24 to 28 by axis, from our DFT code's perturbation theory with r²SCAN. That functional gives this crystal a direct gap of only 0.18 eV, so the permittivity is a rough one, from a coarse k-mesh that avoids the points of high symmetry.", "VASP then ran HSE06 on one of the defect's structures and on the perfect cell, with the atoms held. Those are the states that were stable in r²SCAN or might become so, and the hybrid hasn't tested any other charge. The valence-band top is the perfect cell's highest level, moved by r²SCAN's step from its k-point to the true top, and the gap of 0.3 eV is HSE06's by our DFT code.", "An electron that might trap itself beside it wasn't sought. Places off the site weren't searched at a charge of 0, and so small an ion may lie lower at one. Only the nearest neighbours are listed, so longer bonds may be left out."], "caution": "The crystal's structure or ground state is in some doubt; see the notes after the results.", "values": {"host_band_gap_eV": 0.29, "stable_charges": [0], "transition_levels": []}, "structure": {"cell": {"a": 7.473, "b": 4.426, "c": 8.272}, "sites": [["Ca", "4c", 0.0189, 0.25, 0.1811], ["Mg", "4c", 0.1435, 0.25, 0.5639], ["Si", "4c", 0.271, 0.25, 0.8861]], "relaxed_in": "r²SCAN", "starting_structure": "a measured one from the Crystallography Open Database"}, "ground_state": {"method": "r²SCAN", "program": "our DFT code", "energy_above_hull_meV_per_atom": 0, "magnetic_order": "none"}, "notes_on_the_results": {"notes": ["The defect is neutral at every Fermi level, with no level found in the gap. No positive state was found to be stable in the gap. No negative state was found to be stable in the gap.", "Counting from the valence-band top, the study from r²SCAN's energies, in the same gap, has no level in the gap.", "At a charge of 0, it has 5 Si at 2.88 to 3.20 Å, 6 Mg at 3.34 to 3.42 Å and 2 Ca at 3.60 Å, where Ca had 5 Si at 3.08 to 3.20 Å, 6 Mg at 3.29 to 3.49 Å and 2 Ca at 3.74 Å.", "The remaining notes are on the crystal's structure and ground state.", "Learned potentials relaxed some other structures of this formula and put them higher, and DFT didn't calculate them, so one may still be lower.", "In r²SCAN, a gap as narrow as this crystal's is often half the real one, or less."]}, "run_times": {"this_property": ["Our DFT code, r²SCAN single point (12 atoms, 45 k-points): 5 s on 4 vCPUs (AMD EPYC).", "Our DFT code, HSE06 single point with band energies, 3 runs (12 atoms, 54 k-points): from 68 s (bands at 2 k-points) to 87 s (bands at 4 k-points) on 16 vCPUs (AMD EPYC), summing to 3.8 min.", "Our DFT code, r²SCAN single point with band energies (12 atoms, 72 k-points, bands at 4 k-points): 8 s on 4 vCPUs (AMD EPYC).", "Our DFT code, r²SCAN DFPT permittivity and Born charges with their ground state (12 atoms, 45 k-points): 84 s on 16 vCPUs (AMD EPYC).", "Our DFT code, r²SCAN DFPT Γ-point phonons with their ground state (12 atoms, 45 k-points): 5.2 min on 16 vCPUs (AMD EPYC).", "pydefect, finite-size charge corrections, 12 runs: 2 to 4 s each on 4 vCPUs, summing to 33 s.", "Its runs, timed or not, include those on the perfect crystal, and the semilocal search for the defect's structures."]}}